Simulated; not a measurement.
{"formula": "MoO(P2O7)", "space_group": "C2/m", "property": "dielectric response", "method": {"name": "r²SCAN perturbation theory for the field, and r²SCAN+rVV10 finite displacements for the vibrations, at 0 K", "program": "dft", "known_error": "In our tests against measurements, in r²SCAN, electronic permittivities under 5, in transition metals' compounds, were typically 10% off (4 crystals), and static ones under 20 were 4% off (85, mostly measured at room temperature)."}, "notes": ["The indices and the reflectance, at normal incidence, hold well below the gap and above the vibrations, and the polarisability is by Clausius and Mossotti's relation. A single permittivity is a mean over directions, and the single index and the reflectance follow from the mean electronic permittivity. The principal indices are listed lowest first, and the birefringence is their spread.", "Tensors have x along a and y in the plane of a and b, and a Born tensor is that of the atom at its site's listed position, with a row for each direction of the field. An element's sites are numbered in the structure's order.", "The listed frequencies are harmonic, at Γ and transverse, with each degenerate set given once. Stability away from Γ wasn't calculated.", "The remaining notes are on the crystal's structure and ground state.", "The gap in r²SCAN+rVV10 is typically 20 to 30% too narrow, by our tests."], "values": {"static_permittivity": 11.7, "electronic_permittivity": 3.8, "ionic_permittivity": 7.88, "refractive_index": 1.95, "principal_refractive_indices": [1.798, 1.907, 2.128], "birefringence": 0.331, "reflectance_below_the_gap": 0.104, "electronic_polarisability_Å3_per_formula_unit": 15.2, "static_permittivity_tensor": [[5.13, 0, -1.28], [0, 18.6, 0], [-1.28, 0, 11.3]], "electronic_permittivity_tensor": [[3.27, 0, -0.11], [0, 4.53, 0], [-0.11, 0, 3.6]], "born_charges_e": [{"site": "Mo", "mean": 6.4, "tensor": [[4.97, 0, -0.16], [0, 8.17, 0], [-0.13, 0, 6.05]]}, {"site": "P1", "mean": 4.73, "tensor": [[3.36, 0, -0.69], [0, 5.88, 0], [-1.12, 0, 4.94]]}, {"site": "P2", "mean": 5.04, "tensor": [[3.99, 0, -0.26], [0, 5.65, 0], [0.48, 0, 5.49]]}, {"site": "O1", "mean": -1.13, "tensor": [[-2.0, 0, -0.31], [0, -0.71, 0], [-0.27, 0, -0.69]]}, {"site": "O2", "mean": -1.4, "tensor": [[-1.42, 0, 0.07], [0, -1.48, 0], [0.14, 0, -1.3]]}, {"site": "O3", "mean": -1.86, "tensor": [[-3.11, 0, -0.4], [0, -1.21, 0], [-0.71, 0, -1.26]]}, {"site": "O4", "mean": -2.31, "tensor": [[-1.31, 0, 0.85], [0, -1.22, 0], [0.61, 0, -4.4]]}, {"site": "O5", "mean": -2.36, "tensor": [[-1.24, -0.77, 0.43], [-1.49, -3.87, 1.62], [0.84, 1.31, -1.96]]}, {"site": "O6", "mean": -2.37, "tensor": [[-1.0, -0.2, 0.03], [-0.53, -3.67, -2.01], [-0.34, -1.53, -2.45]]}], "infrared_active_frequencies_cm-1": [97, 147, 149, 178, 200, 248, 252, 264, 271, 293, 295, 369, 369, 394, 445, 451, 472, 535, 558, 588, 612, 737, 846, 929, 934, 1025, 1115, 1131, 1242, 1300], "permittivity_that_each_adds": [0.02, 0.24, 0.46, 0.02, 0.09, 0.26, 0.62, 0.31, 0.99, 1.52, 0.46, 0.01, 0.55, 0.09, 0.01, 0.48, 0.0, 0.05, 0.0, 0.06, 0.0, 0.01, 0.49, 0.5, 0.41, 0.09, 0.01, 0.0, 0.03, 0.08], "other_optical_frequencies_cm-1": [77, 78, 93, 96, 122, 163, 182, 197, 236, 250, 255, 275, 296, 320, 377, 378, 435, 438, 466, 469, 552, 557, 596, 615, 735, 846, 929, 933, 1033, 1124, 1131, 1202, 1301], "highest_polar_longitudinal_frequency_cm-1": 1363}, "structure": {"cell": {"a": 15.203, "b": 5.151, "c": 6.902, "beta": 102.74}, "sites": [["Mo", "4i", 0.0976, 0, 0.2933], ["P", "4i", 0.3371, 0, 0.9534], ["P", "4i", 0.3421, 0, 0.3881], ["O", "4i", 0.0144, 0, 0.7583], ["O", "4i", 0.2392, 0, 0.8815], ["O", "4i", 0.2428, 0, 0.3633], ["O", "4i", 0.3747, 0, 0.1876], ["O", "8j", 0.1106, 0.2649, 0.1085], ["O", "8j", 0.1111, 0.2623, 0.5003]], "relaxed_in": "r²SCAN+rVV10", "starting_structure": "a guess, made by putting other elements into another crystal's structure, and relaxing or resizing it with learned potentials"}, "ground_state": {"method": "r²SCAN+rVV10", "program": "dft", "energy_above_hull_meV_per_atom": 0, "magnetic_order": "none"}, "notes_on_the_results": {"notes": ["Light that passes straight through the layers has indices of 1.906 and 2.128, which differ by 0.222.", "For a field straight across the layers the static permittivity is 4.87. Of the 7.88 that the ions add to the mean permittivity, 1.52 comes from the vibration at 293 cm⁻¹ (kinetic energy 77% O and 23% Mo) and 0.99 from that at 271 cm⁻¹ (87% O and 13% Mo). The lowest vibration that adds 0.1 or more is at 147 cm⁻¹ (88% O), and adds 0.24. The polar vibrations' mean frequency, weighted by what each adds and taken over inverse squares, is 282 cm⁻¹.", "The lowest optical vibration's kinetic energy is 75% O and 19% P, and the highest one's 57% O and 43% P.", "The structure's symmetry forbids piezoelectricity."]}, "run_times": {"this_property": ["r²SCAN+rVV10 finite-difference Γ-point phonons with their ground state (22 atoms, 72 k-points): 6.0 min on 16 vCPUs (Intel Xeon).", "r²SCAN DFPT permittivity and Born charges with their ground state (22 atoms, 72 k-points, further k-points of its own for the field's response): 1.7 min on 16 vCPUs (AMD EPYC).", "Together these used 2.1 vCPU-hours."]}}